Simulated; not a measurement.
{"fragment": "cyclo[CH2CH2CH2CH2CH2]", "formula": "C5H10", "face": "θ-CuAl₂(001)", "about": "Part of a network of reactions for the thermal atomic layer deposition of CuAl2 on itself. The slab was cut from the crystal at rev-vdW-DF2's lattice (a = 6.044, c = 4.870 Å), and is 7.1 Å thick, with its lowest 55% of atoms held and Al outermost. In rev-vdW-DF2 it had the lowest surface energy of 29 endings of 9 low-index faces that aren't polar, each in its smallest cell, at chemical potentials midway between those of the film's equilibria with its two neighbouring solids. In rev-vdW-DF2's tests of this slab with Cl, CO and an adatom, a finer k-mesh than the energies' moved an energy of adsorption by up to 0.07 eV (5.8%), a wider cell (where the site was the same) by 0.02 eV (1.8%), and more held layers by 0.10 eV (8.0%), where the percentages are of those energies' mean size. The film is taken to be this form of the crystal, though it may grow in another, or be amorphous.", "method": "Plane-wave PAW DFT. rev-vdW-DF2 made the structures and vibrations, from starts that learned potentials proposed, and r²SCAN+rVV10, optB88-vdW and RPBE are single points on those structures. optB88-vdW is close kin to rev-vdW-DF2, so their agreement shows little, and RPBE has no dispersion, so it binds large fragments too weakly. A star marks what is adsorbed. Each fragment is alone in its cell on a clean face, where a film that grows is crowded and rough. Energies are electronic, with no zero-point energy unless they say so. The slab is Al64Cu24, with its lowest 48 atoms held, in a cell of 1.46 nm² by 25 Å, with a dipole correction. Its k-mesh is 3×3 for structures and 3×3 for energies, which are extrapolated from a Gaussian smearing of 0.2 eV. Each energy had a search for lower electronic states. rev-vdW-DF2's also tested for a magnet, and the other methods have spin only where it found one. Free molecules and solids were relaxed in rev-vdW-DF2 too, in cells and meshes of their own, and each method has one cutoff for them and the slab. Atoms count as bonded within 1.22 times the sum of their covalent radii plus 0.1 Å, and hollows of different stacking aren't told apart. Wavenumbers are with the slab held still, so by the reduced mass the stretch of a bond to one of its atoms is too low, by up to about half where that atom is much the lighter.", "search": "The learned potential PET-MAD relaxed 112 starts, which were made by docking it at random sites. It then tried 96 changes to the lowest. Another learned potential relaxed 144 more starts. DFT relaxed 5 of the proposed structures.", "known_errors": ["Against 9 binding energies of H, O and small molecules on Ru, Rh and Ir, derived from measurements, the mean absolute error was 0.33 eV (29% of the mean size) in rev-vdW-DF2, 0.49 (43%) in r²SCAN+rVV10, 0.33 (29%) in optB88-vdW and 0.29 (25%) in RPBE. In rev-vdW-DF2, all of them were too strong. RPBE's error is mostly that of NH₃ and two alkanes, which it binds too weakly or not at all. In rev-vdW-DF2, 7 differences between them of over 0.2 eV (0.61 on average) were 25% off, and 100% had the right sign. So rev-vdW-DF2 missed our pass mark (0.2 eV and 25%, with differences under 50% off and 85% right in sign). Trends between faces are barely tested. No measured case had a halogen, a precursor or a large ligand, or was on Mo or a compound.", "A random 75 early fragments were searched again, about three times as hard and from another seed. In rev-vdW-DF2 that found a state over 0.1 eV lower (3% of a mean formation energy) in 6 of them, by at most 0.8 eV. The larger ones among them had had about 50 to 65 starts on PET-MAD, where later ones have 112."], "adsorption_energy_eV": {"reaction": "cyclo[CH2CH2CH2CH2CH2](g) → cyclo[CH2CH2CH2CH2CH2]*", "rev-vdW-DF2": -0.4, "r²SCAN+rVV10": -0.38, "optB88-vdW": -0.47, "RPBE": 0.17, "range": "0.64 eV, 180% of their mean size (0.09 eV without RPBE)", "signs": "differ, but only by RPBE's"}, "formation_energy_eV": {"reaction": "5 CH4(g) → cyclo[CH2CH2CH2CH2CH2]* + 5 H2(g)", "rev-vdW-DF2": 3.06, "r²SCAN+rVV10": 3.55, "optB88-vdW": 3.0, "RPBE": 4.27, "range": "1.27 eV, 37% of their mean size (0.55 eV without RPBE)", "signs": "agree"}, "desorption": {"about": "Whole, by detailed balance with an ideal gas, assuming that every collision sticks with no barrier, on 15 sites a nm². It may react sooner. The adsorbate's atoms vibrate harmonically on a rigid slab, with imaginary modes and those under 50 cm⁻¹ raised to that, which understates the entropy of what is loosely bound.", "°C": [200, 300, 400], "rev-vdW-DF2_zero_point_change_on_adsorbing_eV": -0.01, "free_energy_of_adsorption_at_10_Pa_eV": {"rev-vdW-DF2": [0.71, 0.94, 1.16], "r²SCAN+rVV10": [0.74, 0.96, 1.18], "optB88-vdW": [0.64, 0.86, 1.08]}, "log10_rate_constant_per_s": {"rev-vdW-DF2": [11.6, 12.2, 12.6], "r²SCAN+rVV10": [11.8, 12.4, 12.7], "optB88-vdW": [10.8, 11.5, 12.0], "range": [1.0, 0.9, 0.7]}, "unbound_at_this_structure_or_too_weakly_bound_for_a_rate_in": ["RPBE"]}, "in_rev-vdW-DF2": {"bonded": "no bond to the slab", "bonds_to_the_slab_Å": "none, and the nearest contact is 2.70 Å", "own_bonds_Å": {"C1–C4": 1.53, "C4–C7": 1.53, "C7–C10": 1.54, "C1–C13": 1.54, "C10–C13": 1.55}, "bader_charge_e": -0.09, "bader_charges_e": {"C1": 0.03, "C4": 0.04, "C7": 0.03, "C10": 0.03, "C13": 0.03}, "work_function_eV": {"clean": 4.06, "with_it": 3.88}, "largest_move_of_a_slab_atom_Å": 0.03, "wavenumbers_cm-1": "8i 29 45 54 64 68 74 261 533 600 735 792 842 872 885 893 932 963 1014 1029 1136 1158 1168 1192 1230 1259 1262 1276 1294 1298 1415 1422 1426 1432 1451 2840 2845 2897 2912 2930 2958 2976 2982 2986 2992", "structure_Å": "C1 0.00 0.00 3.55; H2 0.95 -0.20 4.06; H3 0.13 -0.30 2.49; C4 -1.19 -0.77 4.13; H5 -1.18 -0.71 5.23; H6 -1.18 -1.84 3.86; C7 -2.40 -0.02 3.56; H8 -2.55 -0.33 2.51; H9 -3.34 -0.23 4.09; C10 -1.98 1.47 3.61; H11 -2.40 2.03 2.75; H12 -2.38 1.95 4.52; C13 -0.43 1.48 3.62; H14 -0.01 2.06 2.79; H15 -0.06 1.94 4.55"}, "run_times": ["a search for a fragment's poses with the learned potential PET-MAD (103 atoms): 664 s on 16 vCPUs (AMD EPYC).", "relaxations with a learned potential, and not DFT (103 atoms): 15 s on one shared H100.", "rev-vdW-DF2 relaxation of a slab, 6 runs (88 to 103 atoms): 45 to 370 s each on 16 vCPUs (AMD EPYC).", "rev-vdW-DF2 single point on a slab, with a search for lower electronic states, 3 runs (88 to 103 atoms): 29 to 499 s each on 16 vCPUs (AMD EPYC, Intel Xeon).", "r²SCAN+rVV10 single point on a slab, with a search for lower electronic states, 2 runs (88 to 103 atoms): 112 to 785 s each on 16 vCPUs (AMD EPYC, Intel Xeon).", "optB88-vdW single point on a slab, with a search for lower electronic states, 2 runs (88 to 103 atoms): 32 to 194 s each on 16 vCPUs (AMD EPYC, Intel Xeon).", "RPBE single point on a slab, with a search for lower electronic states, 2 runs (88 to 103 atoms): 34 to 74 s each on 16 vCPUs (AMD EPYC).", "rev-vdW-DF2 force constants of an adsorbate by finite differences in the DFT code, 3 runs (103 atoms): 646 to 1,233 s each on 16 vCPUs (AMD EPYC, Intel Xeon)."]}